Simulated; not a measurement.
{"formula": "Ba3Au4In4", "space_group": "Immm", "property": "plasma frequency and Fermi velocity", "method": {"name": "r²SCAN", "program": "The DFT code and BoltzTraP2 26.3.1", "known_error": "In our tests on 28 metals, its plasma frequencies missed the measured ones by 13% in the median and were mostly too high, most of all in the magnets Fe and FeSn, at 1.7 and 2.6 times the measured."}, "notes": ["BoltzTraP2 interpolated the bands from 308 irreducible k-points. The sums over the Fermi surface are at 300 K, without spin–orbit coupling. The plasma frequency is Drude's, unscreened. All electrons are taken to have one mean free path λ, which isn't calculated. Correlations that make electrons heavier are left out."], "structure": {"cell": {"a": 4.656, "b": 8.087, "c": 16.004}, "sites": [["Ba", "2a", 0, 0, 0], ["Ba", "4j", 0.5, 0, 0.3812], ["Au", "4h", 0, 0.2025, 0.5], ["Au", "4i", 0, 0, 0.2206], ["In", "8l", 0, 0.3076, 0.324]], "relaxed_in": "r²SCAN", "starting_structure": "a calculated one from the Alexandria database"}, "values": {"plasma_frequency_eV": 3.3, "rms_fermi_velocity_1e5_m_per_s": 5.44, "resistivity_times_mean_free_path_1e-16_ohm_m2": 26.8, "lowest_plasma_frequency_eV": 3.23, "highest_plasma_frequency_eV": 3.41, "resistivity_times_mean_free_path_along_best_axis_1e-16_ohm_m2": 24.8, "resistivity_times_mean_free_path_along_worst_axis_1e-16_ohm_m2": 28.3}, "ground_state": {"method": "r²SCAN", "program": "dft", "energy_above_hull_meV_per_atom": 13, "magnetic_order": "none"}, "notes_on_the_results": {"notes": ["The plasma frequency is 3.41 eV along a, 3.27 along c and 3.23 along b, with a root mean square of 3.30. On their own k-mesh, these sums have 0.39 states per eV and atom at the Fermi level.", "The resistivity times λ is 24.8 × 10⁻¹⁶ Ω m² along a, 27.4 along b and 28.3 along c, with a harmonic mean of 26.8."]}, "run_times": {"this_property": ["r²SCAN single point with band energies, 5 runs (11 atoms, 160 k-points): from 12 s (bands at 51 k-points) to 42 s (bands at 320 k-points) on 16 vCPUs (AMD EPYC), summing to 2.3 min.", "BoltzTraP2, band interpolation and Boltzmann transport, 3 runs (11 atoms, 6 bands): from 3 s (51 irreducible k-points) to 5 s (308 irreducible k-points) on 4 vCPUs (AMD EPYC), summing to 13 s.", "Together these used 37 vCPU-minutes."]}}